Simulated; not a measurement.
{"formula": "TiPO4", "space_group": "Cmcm", "property": "vacancy", "of": {"defect": "Ti vacancy", "charge": 0}, "method": {"name": "r²SCAN+U (U = 1.4 eV on Ti) supercell, relaxed in a fixed cell", "program": "dft", "known_error": ""}, "notes": ["It is in an antiferromagnetic supercell of 96 atoms that repeats every 11.0 Å.", "With a U, the energy of elemental Ti has a shift that is fitted to measured formation enthalpies.", "In the compound the chemical potential of Ti is at most its element's, and wherever it is lower, the vacancy costs less by as much.", "Only the neutral defect was calculated, though in a crystal with a gap a charged one may cost less.", "The remaining notes are on the crystal's structure and ground state.", "r²SCAN+U can choose the wrong magnetic order, or give one to a crystal that really has none.", "A U can give moments to a compound with one d electron that really has none, as it does the metal SrVO₃, and VO₂, whose ions really pair."], "caution": "Some of these results are doubtful; see the notes after them.", "structure": {"cell": {"a": 5.305, "b": 7.932, "c": 6.434}, "sites": [["Ti", "4a", 0, 0, 0], ["P", "4c", 0, 0.3496, 0.25], ["O", "8f", 0, 0.2423, 0.0541], ["O", "8g", 0.2411, 0.4617, 0.25]], "relaxed_in": "r²SCAN+U (U = 1.4 eV on Ti)", "starting_structure": "a measured one from the Crystallography Open Database"}, "values": {"formation_energy_with_its_atom_put_in_its_element_eV": 6.73, "element_as": "Ti's fitted energy", "change_of_net_moment_muB": 2.0}, "ground_state": {"method": "r²SCAN+U", "program": "dft", "energy_above_hull_meV_per_atom": 0, "magnetic_order": "antiferromagnetic"}, "notes_on_the_results": {"notes": ["Those differ slightly, which adds to the error of any difference between the runs, and can by itself fail a check.", "Relaxing moves the nearest atoms: 6 O by 0.19 to 0.32 Å outwards.", "The crystal's gap in r²SCAN+U is 2.18 eV, and the vacancy leaves 18.0 empty states in it, about 1.5 eV above the valence band (from 0.9 to 1.8 eV in this cell).", "If Ti's charge in the crystal is +3, as was assumed, its vacancy leaves three holes. A U can hold them on single atoms, so relaxations were started with them on chosen atoms, and with none chosen. In the lowest, they go mainly to 2 Ti at 3.2 Å and 1 Ti at 5.8 Å from the empty site. The moment within those atoms' spheres is 0.0 μB, against 0.7 in the crystal. Of the four starts, one ended in that state. The start on 2 Ti at 3.2 Å and 1 Ti at 4.8 Å ended with them on 2 Ti at 3.2 Å and 1 Ti at 4.8 Å, 0.16 eV higher, and with a net moment of 0.0 μB in the cell against the lowest's 2.0. The start on 1 Ti at 3.2 Å and 2 Ti at 4.8 Å ended with them on 2 Ti at 3.2 Å and 1 Ti at 5.8 Å, 0.05 eV higher. The start on 3 Ti at 4.8 Å ended with them on 2 Ti at 3.2 Å and 1 Ti at 5.8 Å, 0.10 eV higher, and with a net moment of 0.0 μB in the cell against the lowest's 2.0. No start put a lone hole on a single anion. Other placements may be lower.", "A learned potential (PET-OMat) gave DFT its first guess, and found no other low minimum by pushing the atoms around this vacancy. Five further starting structures for DFT had a new bond or two between the vacancy's anions, or one anion moved into the empty site. Those gave no clearly lower form. Also relaxed: the same site from a starting structure with bonded anions, 0.09 eV higher (its largest move is O's 0.39 Å); the same site from a starting structure with bonded anions, 0.16 eV higher (its largest move is O's 0.35 Å)."]}, "run_times": {"this_property": ["The learned potential PET-OMat, relaxations of a supercell with a vacancy (95 atoms, 1 defect position): 2.0 min on 16 vCPUs (AMD EPYC).", "r²SCAN+U relaxation in a fixed cell, 20 runs (9 k-points, spin-polarised): from 40 s (96 atoms, 5 steps) to 18 min (95 atoms, 24 steps) on 16 vCPUs, summing to 2.3 h.", "r²SCAN+U single point (24 atoms, 36 k-points, spin-polarised): 27 s on 4 vCPUs (Intel Xeon).", "r²SCAN+U single point, 5 runs (spin-polarised): from 9 s (24 atoms, 64 k-points) to 3.5 min (95 atoms, 16 k-points) on 16 vCPUs, summing to 8.6 min.", "r²SCAN+U relaxation in a fixed cell, 2 runs (95 atoms, 9 k-points, spin-polarised): 44 min (12 steps) and 56 min (16 steps) on 16 vCPUs (Intel Xeon).", "Together these used 67 vCPU-hours.", "Its runs, timed or not, include those on the perfect crystal, but not any shared ones behind its element's energy."]}}